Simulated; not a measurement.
{"formula": "Li2Ti3O7", "space_group": "P2_1/m", "property": "Bader charges", "method": {"name": "r²SCAN, with Bader's analysis of the density", "program": "our DFT code", "known_error": "In our tests on over 100 crystals, our DFT code's and VASP's mean charges of an element differed by 0.01 e in the median, and by about 0.3 e at most, in perchlorates, where our DFT code's match a calculation with all the electrons."}, "notes": ["Sites are numbered by element in the order of the structure's list, and are given only where an element's atoms differ by 0.05 e or more.", "A Bader charge is not an oxidation state: in a salt it's usually smaller, and in an alloy it also counts how the atoms share the space.", "Our own script averages the atoms' charges, and gives any maximum of the density on a bond between two like atoms of a non-metal or metalloid to those atoms.", "The remaining notes are on the crystal's structure and ground state.", "In a wide-gap oxide of Ti, V, Nb, Ta, Mo or W, the gap in r²SCAN is typically 0 to 15% below the measured edge of absorption, by our tests."], "caution": "The crystal's structure or ground state is in some doubt; see the notes after the results.", "values": {"mean_charges_e": {"Li": 0.9, "Ti": 2.32, "O": -1.25}, "charges_of_unlike_sites_e": {"O1": -1.31, "O2": -1.19, "O3": -1.31, "O4": -1.17, "O5": -1.28, "O6": -1.28, "O7": -1.22}, "mean_basin_volumes_Å3": {"Li": 3.2, "Ti": 7.0, "O": 14.7}}, "structure": {"cell": {"a": 7.535, "b": 3.727, "c": 9.363, "beta": 97.35}, "sites": [["Li", "2e", 0.0741, 0.25, 0.0939], ["Li", "2e", 0.9004, 0.25, 0.6751], ["Ti", "2e", 0.2345, 0.25, 0.8416], ["Ti", "2e", 0.3348, 0.25, 0.5322], ["Ti", "2e", 0.4473, 0.25, 0.2211], ["O", "2e", 0.0093, 0.25, 0.8756], ["O", "2e", 0.1465, 0.25, 0.6291], ["O", "2e", 0.2432, 0.25, 0.3366], ["O", "2e", 0.3207, 0.25, 0.051], ["O", "2e", 0.4929, 0.25, 0.7425], ["O", "2e", 0.5944, 0.25, 0.4513], ["O", "2e", 0.6957, 0.25, 0.1641]], "relaxed_in": "r²SCAN", "starting_structure": "a calculated one from the Materials Project"}, "ground_state": {"method": "r²SCAN", "program": "our DFT code", "energy_above_hull_meV_per_atom": 20, "magnetic_order": "none"}, "notes_on_the_results": {"notes": ["The remaining notes are on the crystal's structure and ground state.", "Learned potentials relaxed some other structures of this formula and put them higher, and DFT didn't calculate them, so one may still be lower."]}, "run_times": {"this_property": ["Our DFT code, r²SCAN single point with Bader charges (24 atoms, 140 k-points): 16 s on 16 vCPUs (AMD EPYC)."]}}